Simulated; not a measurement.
{"formula": "Ta2ReBe2", "space_group": "P4/mbm", "property": "orbital make-up of the electronic states", "method": {"name": "r²SCAN, with Löwdin's projections of the states", "program": "our DFT code", "known_error": "In our tests on 61 crystals, our DFT code and VASP agreed within 0.05 eV on a centre and 1 point on a share nine times in ten, but another choice of orbitals often changes a share by 10 to 60% of itself, and typically moves a centre by 0.1 eV, or by 0.3 for an early metal's d and 0.7 for a metal's p."}, "notes": ["Our DFT code projects the states on free atoms' orbitals, made orthogonal by Löwdin's method, and our own script averages over energy, so counts and shares are approximate.", "A shell's centre is the mean energy of the middle 80% of its filled states, over all its element's atoms, and its marks are the means around their 10% and 90% points. Its count includes its share of the bonds, so a formally empty shell has one too.", "Energies are from the Fermi level, and states are counted down to −12 eV, or −17 for Ta 5d. A shell may have gaps between its marks, so its centre is a mean and needn't be a level. Weight in a distant band can pull a mark far out, and the centre too.", "Densities of states are of both spins, and are converged to about 5%, except beside narrow peaks and in dips. Those at the Fermi level are averaged over about 0.1 eV, so beside a steep edge they take in its tail.", "The rest of the states lies in shells that aren't named, such as most elements' outer s, or in no orbital, as between the atoms. Most metals' empty p shells aren't projected on, so their neighbours' counts and shares take in part of that weight.", "These states are calculated without spin–orbit coupling, which would split Re 5d and Ta 5d."], "values": {"filled_shells": {"Ta 5d": {"electrons_per_atom": 3.8, "centre_eV": -2.32, "lower_mark_eV": -4.9, "upper_mark_eV": -0.7}, "Re 5d": {"electrons_per_atom": 5.8, "centre_eV": -2.49, "lower_mark_eV": -4.5, "upper_mark_eV": -1.0}}, "states_at_the_fermi_level_per_eV_per_atom": 0.29, "mean_states_per_eV_per_atom_in_ranges_from_the_fermi_level": {"−1.5 to 0 eV": 0.73, "−0.3 to 0 eV": 0.33, "0 to 0.3 eV": 0.23, "0 to 1.5 eV": 0.25}, "shares_at_the_fermi_level_percent": {"Ta 5d": 48, "Re 5d": 32, "the rest": 21}, "states_at_the_fermi_level_per_eV_per_atom_of_its_element": {"Ta 5d": 0.34, "Re 5d": 0.45}}, "structure": {"cell": {"a": 6.305, "c": 3.276}, "sites": [["Ta", "4g", 0.1782, 0.6782, 0], ["Re", "2b", 0, 0, 0.5], ["Be", "4h", 0.3819, 0.8819, 0.5]], "relaxed_in": "r²SCAN", "starting_structure": "a calculated one from the Open Quantum Materials Database"}, "ground_state": {"method": "r²SCAN", "program": "our DFT code", "energy_above_hull_meV_per_atom": 0, "magnetic_order": "none"}, "notes_on_the_results": {"notes": ["Within 1.5 eV of the Fermi level the density of states, per eV and atom and averaged over about 0.1 eV, is highest (1.23) at the lower end of that range. Within 1.5 eV of the Fermi level it is lowest (0.10) at +1.00 eV."]}, "run_times": {"this_property": ["Our DFT code, r²SCAN single point with density of states (10 atoms, 396 k-points, 2,420-point k-mesh for the density of states): 23 s on 16 vCPUs (Intel Xeon)."]}}